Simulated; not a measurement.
{"formula": "FeGeS", "space_group": "P2_1/c", "property": "electronic permittivity and Born charges", "method": {"name": "HSE06 perturbation theory, with the ions held, on the structure from r²SCAN", "program": "dft", "known_error": "In our tests of HSE06 on 19 crystals without moments, the electronic permittivity was typically 2% from the measured one, and at worst 35% too low."}, "notes": ["The indices and the reflectance, at normal incidence, hold well below the gap and above the vibrations, and the polarisability is by Clausius and Mossotti's relation. A single permittivity is a mean over directions, and the single index and the reflectance follow from the mean electronic permittivity. The principal indices are listed lowest first, and the birefringence is their spread.", "Tensors have x along a and y in the plane of a and b, and a Born tensor is that of the atom at its site's listed position, with a row for each direction of the field.", "The structure's stability wasn't tested in HSE06."], "caution": "Some of these results are doubtful; see the notes after them.", "structure": {"cell": {"a": 5.644, "b": 5.826, "c": 5.816, "beta": 118.6}, "sites": [["Fe", "4e", 0.2299, 0.0118, 0.4905], ["Ge", "4e", 0.3398, 0.6491, 0.6786], ["S", "4e", 0.1583, 0.1249, 0.8181]], "relaxed_in": "r²SCAN", "starting_structure": "a calculated one from the Alexandria database"}, "values": {"electronic_permittivity": 16.0, "refractive_index": 4.0, "principal_refractive_indices": [3.831, 3.874, 4.279], "birefringence": 0.447, "reflectance_below_the_gap": 0.36, "electronic_polarisability_Å3_per_formula_unit": 8.35, "electronic_permittivity_tensor": [[18.3, 0, 0], [0, 14.7, 0], [0, 0, 15.0]], "born_charges_e": [{"site": "Fe", "mean": -4.64, "tensor": [[-6.59, -0.03, -0.09], [0.18, -3.15, -0.85], [0.01, -0.63, -4.19]]}, {"site": "Ge", "mean": 3.42, "tensor": [[4.2, -0.24, 0.05], [-0.16, 2.65, 0.21], [-0.13, 0.16, 3.4]]}, {"site": "S", "mean": 1.23, "tensor": [[2.39, -0.22, 0.04], [-0.29, 0.5, 0.11], [0.12, 0.34, 0.79]]}]}, "ground_state": {"method": "r²SCAN", "program": "dft", "energy_above_hull_meV_per_atom": 185, "magnetic_order": "none"}, "notes_on_the_results": {"notes": ["Where the gap without exact exchange is narrow or closed, as it is here, HSE06's electronic permittivity can be far off.", "The remaining notes are on the crystal's structure and ground state.", "At its size, the gap in r²SCAN is typically 20 to 40% too narrow, by our tests, and can be under half the real one."]}, "run_times": {"this_property": ["HSE06 single point (12 atoms, 48 k-points): 26 s on 16 vCPUs (Intel Xeon).", "HSE06 DFPT permittivity and Born charges with their ground state (12 atoms, 48 k-points, further k-points of its own for the field's response): 3.9 min on 16 vCPUs (Intel Xeon).", "Together these used 69 vCPU-minutes."]}}